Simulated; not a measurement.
{"material": "Mo on 6H-SiC(0001)", "family": "contacts to silicon carbide", "design": {"semiconductor": "6H-SiC", "face": "(0001)", "contact": "Mo"}, "name": "Mo on 6H-SiC(0001)", "semiconductor": "6H-SiC", "semiconductor_face": "(0001)", "contact": "Mo", "contact_structure": "bcc", "contact_space_group": "Im-3m", "spin": "none, so any magnetic order is left out", "terminating_element": null, "segregated_element": null, "method": "Periodic cells of alternating semiconductor and contact, each with two interfaces and its own orientation of the contact, which takes the strain. The learned potential PET-MAD chose each cell's endings and arrangement. Our DFT code then relaxed all but the semiconductor's middle in r²SCAN (PAW, 480 eV). A barrier joins r²SCAN's Fermi level to the bulk's HSE06 band edges through the electrostatic potential in that middle, with spin–orbit coupling in the valence edge. It is the named face's, and the interface energy is the mean of that face's and the opposite one's. The interface energy is against the bulk semiconductor and the strained contact, whose strain energy is the learned potential's, at the chemical potentials given, which are in the middle of any range that is left free, and against the pure element for any added atoms. That with no reservoir has each cell at the potentials that favour it least, of those that the two crystals allow. A relaxation has settled once its forces are under 0.12 eV/Å and the next step promises under 0.03 eV, or once they are under 0.35 eV/Å and two steps have gained under 0.03 eV.", "check_against_measurements": {"summary": "This method failed its comparison with measurements on such contacts. Against 8 published barriers of cleanly laid or reacted contacts on bare 6H-SiC, it was 0.39 eV off (root mean square), and 0.18 eV too high on average. Seven more, on oxygen-covered 3C-SiC, were 0.71 eV too low. Over all 15, the difference between two contacts was 0.51 eV off, which is worse than the 0.41 eV of predicting none, and had the right sign in only 12 of 23 pairs that differ by 0.2 eV or more. Most compounds, and interface energies, are unchecked. The calculated gaps are 0.11 to 0.14 eV under the measured ones in Hara's thesis (Kyoto University). So these values are this method's, and aren't known to be a real contact's.", "properties": {}}, "notes": ["on this polar face the barrier is rough, as the potential's slope in the semiconductor's middle is followed in a straight line to the face", "every interface is clean and at 0 K; the search lets the outer 3 to 4 Å of each crystal mix, which for a reactive metal can take up most or all of the contact, as that may be only 11 Å thick", "the search is short and can miss the lowest arrangement, and the barriers have no image lowering or band bending", "the k-mesh is shifted to leave out the zone's centre, so states at a band's very edge aren't sampled; a negative barrier means that the Fermi level lies in the band, and its size is rough", "VASP supplied the band edges' small steps from the k-mesh to the true extrema, and the spin–orbit shift", "the search could add or remove outer atoms, so the element that meets the contact needn't be the one that usually ends this face"], "electron_barrier_eV": 0.6, "hole_barrier_eV": 2.31, "hse06_band_gap_eV": 2.91, "interface_energy_J_per_m2": 1.85, "interface_energy_with_no_reservoir_J_per_m2": 2.28, "values_are": "means over the cells", "cells_without_a_result": 0, "barrier_standard_error_eV": 0.16, "barrier_standard_error_is": "from the 0.27 eV by which such a contact's cells usually scatter", "chemical_potentials_against_the_elements_eV": {"Si": -0.36, "C": -0.36, "Mo": 0.0}, "cells": [{"contact_face": "(110)", "contact_strains_percent": [4.6, -2.4], "area_angstrom2": 57.4, "formula": "C63Mo46Si72", "electron_barrier_eV": 0.29, "hole_barrier_eV": 2.62, "interface_energy_J_per_m2": 1.71, "rough_electron_barrier_at_the_opposite_face_eV": 0.43, "k_mesh": [6, 4, 1], "largest_force_eV_per_angstrom": 0.097, "relaxation_settled": true, "thickest_mixed_layer_angstrom": 0.5, "contact_atoms": 46, "contact_atoms_over_3.6_angstrom_from_the_semiconductors": 27, "structure_from_the_learned_potential": {"lattice_angstrom": [[0.0, 5.329, 0.0], [-10.768, -2.664, 0.0], [-4.771, -0.726, 37.635]], "species": ["Mo", "Mo", "Mo", "Mo", "Mo", "Mo", "Mo", "Mo", "Mo", "Mo", "Mo", "Mo", "Mo", "Mo", "Mo", "Mo", "Si", "Si", "Si", "Si", "Si", "Si", "Si", "C", "C", "C", "C", "C", "C", "C", "Si", "Si", "Si", "Si", "Si", "Si", "Si", "C", "C", "C", "C", "C", "C", "C", "Si", "Si", "Si", "Si", "Si", "Si", "Si", "C", "C", "C", "C", "C", "C", "C", "Si", "Si", "Si", "Si", "Si", "Si", "Si", "C", "C", "C", "C", "C", "C", "C", "Si", "Si", "Si", "Si", "Si", "Si", "Si", "C", "C", "C", "C", "C", "C", "C", "Si", "Si", "Si", "Si", "Si", "Si", "Si", "C", "C", "C", "C", "C", "C", "C", "Si", "Si", "Si", "Si", "Si", "Si", "Si", "C", "C", "C", "C", "C", "C", "C", "Si", "Si", "Si", "Si", "Si", "Si", "Si", "C", "C", "C", "C", "C", "C", "C", "Si", "Si", "Si", "Si", "Si", "Si", "Si", "C", "C", "C", "C", "C", "C", "C", "Si", "Si", "Si", "Si", "Si", "Si", "Si", "Mo", "Mo", "Mo", "Mo", "Mo", "Mo", "Si", "Si", "Mo", "Mo", "Mo", "Mo", "Mo", "Mo", "Mo", "Mo", "Mo", "Mo", "Mo", "Mo", "Mo", "Mo", "Mo", "Mo", "Mo", "Mo", "Mo", "Mo", "Mo", "Mo", "Mo", "Mo"], "cartesian_positions_angstrom": [[-9.219, -1.807, -16.415], [-7.864, 1.187, -16.403], [-10.563, 0.53, -16.398], [-6.536, -1.15, -16.384], [-1.109, 0.209, -16.383], [-5.202, 1.846, -16.354], [-2.45, 2.546, -16.352], [-3.827, -0.471, -16.321], [-8.556, -0.3, -14.172], [-9.857, 2.006, -14.163], [-3.114, 1.085, -14.162], [-4.542, 3.295, -14.132], [-7.265, 2.686, -14.114], [-0.392, 1.704, -14.1], [-1.774, 4.102, -14.082], [-5.884, 0.307, -14.07], [-9.239, -1.792, -12.312], [-7.637, 1.012, -12.286], [-0.083, 3.41, -12.272], [-6.119, -1.51, -12.252], [-1.596, 0.63, -12.234], [-4.6, 1.197, -12.209], [-3.048, 3.285, -12.192], [-9.229, -1.778, -10.424], [-7.69, 0.927, -10.412], [-0.004, 3.51, -10.396], [-6.152, 3.614, -10.392], [-1.544, 0.827, -10.367], [-4.609, 0.932, -10.358], [-3.069, 3.517, -10.343], [-9.239, 1.776, -9.776], [-7.702, -0.859, -9.771], [-4.605, -0.868, -9.754], [-0.004, 1.742, -9.759], [-6.157, 1.82, -9.755], [-1.532, 4.398, -9.721], [-3.064, 1.752, -9.699], [-9.235, 1.778, -7.895], [-7.698, -0.876, -7.894], [-10.769, -0.9, -7.882], [-6.158, 1.793, -7.882], [-4.613, -0.881, -7.876], [-1.535, 4.423, -7.855], [-3.071, 1.765, -7.842], [-6.157, 0.009, -7.242], [-7.699, 2.674, -7.243], [-9.234, 0.002, -7.241], [-4.616, 2.669, -7.228], [-10.767, 2.658, -7.229], [-3.074, -0.011, -7.214], [-1.532, 2.652, -7.214], [-9.232, 0.002, -5.354], [-6.156, 0.002, -5.354], [-7.696, 2.668, -5.355], [-3.077, -0.005, -5.336], [-4.617, 2.665, -5.345], [0.0, -0.001, -5.346], [-1.536, 2.66, -5.336], [0.002, 1.774, -4.712], [-7.693, -0.886, -4.719], [-9.23, 1.777, -4.716], [-4.618, -0.888, -4.713], [-6.156, 1.778, -4.718], [-1.537, 4.438, -4.71], [-3.077, 1.774, -4.712], [0.0, 1.776, -2.831], [-7.692, -0.888, -2.831], [-9.23, 1.776, -2.831], [-4.615, -0.888, -2.831], [-6.153, 1.776, -2.831], [-1.538, 4.441, -2.831], [-3.077, 1.776, -2.831], [-1.538, 0.888, -2.204], [-9.23, -1.776, -2.204], [0.0, 3.553, -2.204], [-6.153, 3.553, -2.204], [-7.692, 0.888, -2.204], [-3.077, 3.553, -2.204], [-4.615, 0.888, -2.204], [-1.538, 0.888, -0.317], [-9.23, -1.776, -0.317], [0.0, 3.553, -0.317], [-6.153, 3.553, -0.317], [-7.692, 0.888, -0.317], [-3.077, 3.553, -0.317], [-4.615, 0.888, -0.317], [-9.23, 0.0, 0.314], [-6.153, 0.0, 0.314], [-7.692, 2.664, 0.314], [-3.077, 0.0, 0.314], [-4.615, 2.664, 0.314], [0.0, 0.0, 0.314], [-1.538, 2.664, 0.314], [-9.23, 0.0, 2.206], [-6.153, 0.0, 2.206], [-7.692, 2.664, 2.206], [-3.077, 0.0, 2.206], [-4.615, 2.664, 2.206], [0.0, 0.0, 2.206], [-1.538, 2.664, 2.206], [-1.538, 0.888, 2.831], [-9.23, -1.776, 2.831], [0.0, 3.553, 2.831], [-6.153, 3.553, 2.831], [-7.692, 0.888, 2.831], [-3.077, 3.553, 2.831], [-4.615, 0.888, 2.831], [-1.537, 0.891, 4.723], [-9.232, -1.775, 4.728], [0.001, 3.556, 4.728], [-6.154, 3.549, 4.728], [-7.694, 0.886, 4.732], [-3.074, 3.556, 4.725], [-4.615, 0.889, 4.727], [-0.002, 1.78, 5.343], [-7.692, -0.894, 5.346], [-9.231, 1.781, 5.347], [-4.614, -0.89, 5.34], [-6.156, 1.772, 5.348], [-1.535, 4.447, 5.341], [-3.075, 1.78, 5.337], [-3.074, 1.782, 7.235], [-4.611, -0.896, 7.24], [-1.534, 4.458, 7.244], [-0.005, 1.788, 7.246], [-7.69, -0.903, 7.252], [-9.234, 1.785, 7.253], [-6.154, 1.76, 7.255], [-9.227, 0.004, 7.849], [-3.079, 0.009, 7.848], [-4.613, 2.655, 7.851], [-1.544, 2.687, 7.854], [-6.149, -0.024, 7.862], [-10.769, -2.644, 7.872], [-7.689, 2.648, 7.878], [-9.22, 0.014, 9.75], [-3.078, 0.02, 9.75], [-4.601, 2.641, 9.753], [-1.543, 2.719, 9.759], [-6.139, -0.05, 9.77], [-10.765, -2.617, 9.807], [-7.685, 2.637, 9.81], [-10.765, -0.794, 10.364], [-4.584, -0.926, 10.365], [-6.114, 1.716, 10.371], [-3.059, 1.789, 10.371], [-9.246, 1.763, 10.397], [-1.549, 4.508, 10.383], [-7.705, -0.908, 10.399], [-6.104, -0.286, 12.336], [-7.625, 2.108, 12.364], [-1.638, 2.897, 12.356], [-4.598, 2.56, 12.349], [-3.152, 0.065, 12.355], [-0.158, 0.48, 12.403], [-8.583, -1.035, 12.833], [-9.95, 0.957, 12.848], [-3.883, 3.976, 14.448], [-5.246, 1.055, 14.47], [-2.52, 1.561, 14.48], [-6.59, 3.4, 14.534], [-1.188, 4.528, 14.573], [-7.903, 0.422, 14.685], [-10.636, -0.494, 14.706], [-9.272, 2.626, 14.738], [-0.551, 0.786, 16.841], [-9.949, 1.131, 16.874], [-3.226, 0.136, 16.751], [-1.888, 3.13, 16.785], [-5.886, -0.519, 16.782], [-4.558, 2.477, 16.747], [-8.578, -1.191, 16.873], [-7.215, 1.821, 16.836], [-1.209, 4.621, 19.04], [-10.62, -0.38, 19.063], [-3.888, 3.967, 19.015], [-2.556, 1.633, 19.021], [-6.566, 3.32, 19.052], [-5.228, 0.976, 19.025], [-9.264, 2.628, 19.068], [-7.913, 0.314, 19.068]]}, "structure_relaxed_in_r2scan": {"lattice_angstrom": [[0.0, 5.329, 0.0], [-10.768, -2.664, 0.0], [-4.798, -0.737, 37.601]], "species": ["Mo", "Mo", "Mo", "Mo", "Mo", "Mo", "Mo", "Mo", "Mo", "Mo", "Mo", "Mo", "Mo", "Mo", "Mo", "Mo", "Si", "Si", "Si", "Si", "Si", "Si", "Si", "C", "C", "C", "C", "C", "C", "C", "Si", "Si", "Si", "Si", "Si", "Si", "Si", "C", "C", "C", "C", "C", "C", "C", "Si", "Si", "Si", "Si", "Si", "Si", "Si", "C", "C", "C", "C", "C", "C", "C", "Si", "Si", "Si", "Si", "Si", "Si", "Si", "C", "C", "C", "C", "C", "C", "C", "Si", "Si", "Si", "Si", "Si", "Si", "Si", "C", "C", "C", "C", "C", "C", "C", "Si", "Si", "Si", "Si", "Si", "Si", "Si", "C", "C", "C", "C", "C", "C", "C", "Si", "Si", "Si", "Si", "Si", "Si", "Si", "C", "C", "C", "C", "C", "C", "C", "Si", "Si", "Si", "Si", "Si", "Si", "Si", "C", "C", "C", "C", "C", "C", "C", "Si", "Si", "Si", "Si", "Si", "Si", "Si", "C", "C", "C", "C", "C", "C", "C", "Si", "Si", "Si", "Si", "Si", "Si", "Si", "Mo", "Mo", "Mo", "Mo", "Mo", "Mo", "Si", "Si", "Mo", "Mo", "Mo", "Mo", "Mo", "Mo", "Mo", "Mo", "Mo", "Mo", "Mo", "Mo", "Mo", "Mo", "Mo", "Mo", "Mo", "Mo", "Mo", "Mo", "Mo", "Mo", "Mo", "Mo"], "cartesian_positions_angstrom": [[-9.212, -1.796, -16.382], [-7.87, 1.186, -16.371], [-10.556, 0.556, -16.358], [-6.544, -1.145, -16.367], [-1.096, 0.229, -16.356], [-5.193, 1.861, -16.339], [-2.446, 2.561, -16.34], [-3.818, -0.455, -16.291], [-8.555, -0.314, -14.137], [-9.842, 2.043, -14.126], [-3.105, 1.12, -14.159], [-4.547, 3.298, -14.156], [-7.245, 2.656, -14.124], [-0.399, 1.755, -14.101], [-1.781, 4.146, -14.076], [-5.866, 0.28, -14.091], [-9.24, -1.776, -12.287], [-7.648, 1.002, -12.29], [-0.056, 3.444, -12.272], [-6.126, -1.535, -12.269], [-1.572, 0.652, -12.241], [-4.623, 1.176, -12.226], [-3.041, 3.26, -12.218], [-9.232, -1.777, -10.4], [-7.692, 0.924, -10.403], [-0.005, 3.515, -10.386], [-6.157, 3.607, -10.392], [-1.546, 0.829, -10.362], [-4.614, 0.926, -10.364], [-3.072, 3.511, -10.356], [-9.24, 1.775, -9.779], [-7.702, -0.859, -9.775], [-4.61, -0.874, -9.773], [-0.007, 1.745, -9.765], [-6.161, 1.816, -9.764], [-1.536, 4.397, -9.74], [-3.069, 1.75, -9.719], [-9.234, 1.775, -7.885], [-7.697, -0.879, -7.885], [-10.771, -0.9, -7.874], [-6.158, 1.79, -7.878], [-4.612, -0.882, -7.879], [-1.538, 4.422, -7.858], [-3.074, 1.764, -7.846], [-6.155, 0.007, -7.248], [-7.698, 2.671, -7.246], [-9.234, -0.0, -7.244], [-4.616, 2.668, -7.238], [-10.769, 2.656, -7.237], [-3.075, -0.01, -7.227], [-1.535, 2.652, -7.224], [-9.231, 0.0, -5.349], [-6.154, 0.002, -5.351], [-7.694, 2.667, -5.35], [-3.076, -0.005, -5.338], [-4.616, 2.666, -5.345], [-0.0, -0.003, -5.344], [-1.536, 2.66, -5.337], [0.002, 1.774, -4.717], [-7.693, -0.886, -4.722], [-9.23, 1.776, -4.72], [-4.617, -0.888, -4.718], [-6.155, 1.778, -4.721], [-1.537, 4.437, -4.715], [-3.077, 1.774, -4.717], [0.0, 1.776, -2.831], [-7.692, -0.888, -2.831], [-9.23, 1.776, -2.831], [-4.615, -0.888, -2.831], [-6.153, 1.776, -2.831], [-1.538, 4.441, -2.831], [-3.077, 1.776, -2.831], [-1.538, 0.888, -2.204], [-9.23, -1.776, -2.204], [0.0, 3.553, -2.204], [-6.153, 3.553, -2.204], [-7.692, 0.888, -2.204], [-3.077, 3.553, -2.204], [-4.615, 0.888, -2.204], [-1.538, 0.888, -0.317], [-9.23, -1.776, -0.317], [0.0, 3.553, -0.317], [-6.153, 3.553, -0.317], [-7.692, 0.888, -0.317], [-3.077, 3.553, -0.317], [-4.615, 0.888, -0.317], [-9.23, 0.0, 0.314], [-6.153, 0.0, 0.314], [-7.692, 2.664, 0.314], [-3.077, 0.0, 0.314], [-4.615, 2.664, 0.314], [0.0, 0.0, 0.314], [-1.538, 2.664, 0.314], [-9.23, 0.0, 2.206], [-6.153, 0.0, 2.206], [-7.692, 2.664, 2.206], [-3.077, 0.0, 2.206], [-4.615, 2.664, 2.206], [0.0, 0.0, 2.206], [-1.538, 2.664, 2.206], [-1.538, 0.888, 2.831], [-9.23, -1.776, 2.831], [0.0, 3.553, 2.831], [-6.153, 3.553, 2.831], [-7.692, 0.888, 2.831], [-3.077, 3.553, 2.831], [-4.615, 0.888, 2.831], [-1.536, 0.891, 4.716], [-9.228, -1.776, 4.72], [0.004, 3.555, 4.722], [-6.15, 3.549, 4.722], [-7.691, 0.885, 4.728], [-3.071, 3.555, 4.719], [-4.613, 0.888, 4.721], [0.001, 1.777, 5.343], [-7.688, -0.896, 5.35], [-9.229, 1.781, 5.351], [-4.61, -0.89, 5.342], [-6.152, 1.772, 5.35], [-1.532, 4.448, 5.342], [-3.073, 1.778, 5.339], [-3.07, 1.781, 7.227], [-4.605, -0.896, 7.23], [-1.53, 4.457, 7.235], [-0.002, 1.783, 7.234], [-7.686, -0.904, 7.246], [-9.229, 1.783, 7.249], [-6.15, 1.764, 7.249], [-9.226, 0.0, 7.854], [-3.073, 0.008, 7.855], [-4.606, 2.656, 7.859], [-1.538, 2.684, 7.85], [-6.142, -0.022, 7.864], [-10.765, -2.648, 7.881], [-7.685, 2.648, 7.89], [-9.214, 0.009, 9.728], [-3.072, 0.018, 9.737], [-4.589, 2.644, 9.74], [-1.531, 2.712, 9.733], [-6.129, -0.041, 9.748], [-10.755, -2.634, 9.804], [-7.678, 2.65, 9.81], [-10.757, -0.793, 10.376], [-4.581, -0.923, 10.39], [-6.096, 1.716, 10.396], [-3.041, 1.789, 10.393], [-9.233, 1.753, 10.41], [-1.55, 4.492, 10.405], [-7.693, -0.887, 10.415], [-6.14, -0.292, 12.346], [-7.646, 2.121, 12.342], [-1.635, 2.915, 12.39], [-4.595, 2.559, 12.336], [-3.154, 0.065, 12.341], [-0.129, 0.463, 12.365], [-8.616, -1.046, 12.846], [-9.93, 0.963, 12.871], [-3.903, 3.972, 14.493], [-5.252, 1.032, 14.496], [-2.56, 1.577, 14.512], [-6.588, 3.363, 14.544], [-1.23, 4.565, 14.579], [-7.911, 0.398, 14.695], [-10.68, -0.474, 14.704], [-9.293, 2.635, 14.734], [-0.574, 0.784, 16.854], [-9.976, 1.133, 16.872], [-3.253, 0.13, 16.764], [-1.911, 3.129, 16.797], [-5.912, -0.516, 16.794], [-4.584, 2.477, 16.76], [-8.604, -1.189, 16.873], [-7.235, 1.825, 16.839], [-1.229, 4.614, 19.038], [-10.636, -0.386, 19.063], [-3.908, 3.975, 19.022], [-2.586, 1.633, 19.028], [-6.596, 3.329, 19.054], [-5.248, 0.987, 19.032], [-9.284, 2.624, 19.05], [-7.938, 0.325, 19.058]]}}, {"contact_face": "(211)", "contact_strains_percent": [3.6, -2.4], "area_angstrom2": 24.6, "formula": "C24Mo18Si27", "electron_barrier_eV": 0.74, "hole_barrier_eV": 2.16, "interface_energy_J_per_m2": 1.78, "rough_electron_barrier_at_the_opposite_face_eV": 2.23, "k_mesh": [6, 6, 1], "largest_force_eV_per_angstrom": 0.119, "relaxation_settled": true, "thickest_mixed_layer_angstrom": 0.3, "contact_atoms": 18, "contact_atoms_over_3.6_angstrom_from_the_semiconductors": 9, "structure_from_the_learned_potential": {"lattice_angstrom": [[0.0, 5.329, 0.0], [-4.615, -2.664, 0.0], [-0.836, -1.364, 33.914]], "species": ["Mo", "Mo", "Mo", "Mo", "Mo", "Si", "Si", "C", "C", "C", "Si", "Si", "Si", "C", "C", "C", "Si", "Si", "Si", "C", "C", "C", "Si", "Si", "Si", "C", "C", "C", "Si", "Si", "Si", "C", "C", "C", "Si", "Si", "Si", "C", "C", "C", "Si", "Si", "Si", "C", "C", "C", "Si", "Si", "Si", "C", "C", "C", "Si", "Si", "Si", "Mo", "Si", "Mo", "Mo", "Mo", "Mo", "Mo", "Mo", "Mo", "Mo", "Mo", "Mo", "Mo", "Mo"], "cartesian_positions_angstrom": [[-0.498, 1.492, -12.754], [-2.769, 0.179, -12.731], [-0.081, 4.329, -11.496], [-2.45, 3.097, -11.498], [-4.502, -0.819, -10.187], [-2.915, 1.465, -9.682], [-1.731, -0.595, -9.681], [-4.609, -0.885, -7.926], [-1.55, -0.884, -7.826], [-3.078, 1.765, -7.827], [-1.518, 2.653, -7.271], [-4.615, -2.642, -7.272], [-3.106, -0.016, -7.216], [-3.084, -0.004, -5.326], [-0.0, 0.005, -5.355], [-1.535, 2.663, -5.355], [-0.006, 1.774, -4.721], [-1.536, 4.438, -4.73], [-3.078, 1.78, -4.73], [0.0, 1.776, -2.831], [-1.538, 4.441, -2.831], [-3.077, 1.776, -2.831], [-1.538, 0.888, -2.204], [-3.077, -1.776, -2.204], [0.0, 3.553, -2.204], [-1.538, 0.888, -0.317], [-3.077, -1.776, -0.317], [0.0, 3.553, -0.317], [-3.077, 0.0, 0.314], [0.0, 0.0, 0.314], [-1.538, 2.664, 0.314], [-3.077, 0.0, 2.206], [0.0, 0.0, 2.206], [-1.538, 2.664, 2.206], [-1.538, 0.888, 2.831], [-3.077, -1.776, 2.831], [0.0, 3.553, 2.831], [-1.539, 0.887, 4.723], [-3.078, -1.776, 4.723], [0.002, 3.554, 4.723], [-0.004, 1.779, 5.344], [-1.538, 4.437, 5.344], [-3.073, 1.779, 5.351], [-1.539, 4.435, 7.236], [-0.007, 1.782, 7.236], [-3.07, 1.783, 7.254], [-3.078, -0.01, 7.852], [-0.011, 0.008, 7.851], [-1.528, 2.673, 7.891], [-3.083, -0.018, 9.736], [-0.023, 0.009, 9.736], [-1.528, 2.674, 9.812], [-3.114, 1.759, 10.295], [-4.572, -0.922, 10.453], [-1.549, -0.83, 10.452], [-1.594, 2.631, 12.209], [-3.938, 1.284, 12.553], [-3.611, -1.214, 13.401], [-1.321, 0.146, 13.409], [-0.878, 3.047, 14.755], [-3.174, 1.722, 14.807], [-2.83, -0.741, 15.99], [-0.518, 0.592, 15.979], [-2.427, 2.152, 17.315], [-0.137, 3.481, 17.309], [-2.05, -0.289, 18.607], [-4.355, -1.621, 18.635], [-1.684, 2.59, 19.887], [-3.991, 1.253, 19.876]]}, "structure_relaxed_in_r2scan": {"lattice_angstrom": [[0.0, 5.329, 0.0], [-4.615, -2.664, 0.0], [-0.804, -1.334, 33.891]], "species": ["Mo", "Mo", "Mo", "Mo", "Mo", "Si", "Si", "C", "C", "C", "Si", "Si", "Si", "C", "C", "C", "Si", "Si", "Si", "C", "C", "C", "Si", "Si", "Si", "C", "C", "C", "Si", "Si", "Si", "C", "C", "C", "Si", "Si", "Si", "C", "C", "C", "Si", "Si", "Si", "C", "C", "C", "Si", "Si", "Si", "C", "C", "C", "Si", "Si", "Si", "Mo", "Si", "Mo", "Mo", "Mo", "Mo", "Mo", "Mo", "Mo", "Mo", "Mo", "Mo", "Mo", "Mo"], "cartesian_positions_angstrom": [[-0.502, 1.489, -12.761], [-2.767, 0.182, -12.752], [-0.082, 4.337, -11.501], [-2.44, 3.095, -11.496], [-4.492, -0.814, -10.191], [-2.908, 1.472, -9.66], [-1.726, -0.593, -9.661], [-4.608, -0.884, -7.938], [-1.552, -0.883, -7.824], [-3.079, 1.761, -7.823], [-1.522, 2.654, -7.268], [-4.617, -2.645, -7.269], [-3.103, -0.015, -7.207], [-3.083, -0.004, -5.321], [0.002, 0.006, -5.353], [-1.532, 2.663, -5.353], [-0.004, 1.774, -4.719], [-1.534, 4.439, -4.729], [-3.076, 1.78, -4.729], [0.0, 1.776, -2.831], [-1.538, 4.441, -2.831], [-3.077, 1.776, -2.831], [-1.538, 0.888, -2.204], [-3.077, -1.776, -2.204], [0.0, 3.553, -2.204], [-1.538, 0.888, -0.317], [-3.077, -1.776, -0.317], [0.0, 3.553, -0.317], [-3.077, 0.0, 0.314], [0.0, 0.0, 0.314], [-1.538, 2.664, 0.314], [-3.077, 0.0, 2.206], [0.0, 0.0, 2.206], [-1.538, 2.664, 2.206], [-1.538, 0.888, 2.831], [-3.077, -1.776, 2.831], [0.0, 3.553, 2.831], [-1.542, 0.884, 4.726], [-3.081, -1.778, 4.726], [0.0, 3.552, 4.727], [-0.007, 1.776, 5.344], [-1.541, 4.433, 5.344], [-3.075, 1.776, 5.351], [-1.545, 4.429, 7.239], [-0.012, 1.774, 7.238], [-3.076, 1.775, 7.255], [-3.085, -0.017, 7.857], [-0.016, -0.0, 7.857], [-1.534, 2.664, 7.893], [-3.098, -0.029, 9.739], [-0.034, -0.008, 9.738], [-1.545, 2.655, 9.83], [-3.138, 1.738, 10.305], [-4.576, -0.949, 10.476], [-1.569, -0.833, 10.467], [-1.592, 2.639, 12.209], [-3.934, 1.292, 12.552], [-3.628, -1.21, 13.4], [-1.335, 0.138, 13.402], [-0.85, 3.079, 14.748], [-3.131, 1.75, 14.799], [-2.801, -0.725, 16.0], [-0.491, 0.618, 15.994], [-2.394, 2.177, 17.301], [-0.102, 3.51, 17.299], [-2.02, -0.267, 18.581], [-4.329, -1.603, 18.612], [-1.662, 2.617, 19.859], [-3.966, 1.272, 19.846]]}}, {"contact_face": "(110)", "contact_strains_percent": [-0.4, -2.4], "area_angstrom2": 41.0, "formula": "C45Mo34Si52", "electron_barrier_eV": 0.77, "hole_barrier_eV": 2.14, "interface_energy_J_per_m2": 2.06, "rough_electron_barrier_at_the_opposite_face_eV": 0.5, "k_mesh": [6, 4, 1], "largest_force_eV_per_angstrom": 0.158, "relaxation_settled": true, "thickest_mixed_layer_angstrom": 0.4, "contact_atoms": 34, "contact_atoms_over_3.6_angstrom_from_the_semiconductors": 18, "structure_from_the_learned_potential": {"lattice_angstrom": [[0.0, 5.329, 0.0], [-7.692, -2.664, 0.0], [-0.115, -1.467, 38.098]], "species": ["Mo", "Mo", "Mo", "Mo", "Mo", "Mo", "Mo", "Mo", "Mo", "Mo", "Mo", "Mo", "Si", "Si", "Si", "Si", "Si", "C", "C", "C", "C", "C", "Si", "Si", "Si", "Si", "Si", "C", "C", "C", "C", "C", "Si", "Si", "Si", "Si", "Si", "C", "C", "C", "C", "C", "Si", "Si", "Si", "Si", "Si", "C", "C", "C", "C", "C", "Si", "Si", "Si", "Si", "Si", "C", "C", "C", "C", "C", "Si", "Si", "Si", "Si", "Si", "C", "C", "C", "C", "C", "Si", "Si", "Si", "Si", "Si", "C", "C", "C", "C", "C", "Si", "Si", "Si", "Si", "Si", "C", "C", "C", "C", "C", "Si", "Si", "Si", "Si", "Si", "C", "C", "C", "C", "C", "Si", "Si", "Si", "Si", "Si", "Mo", "Mo", "Mo", "Mo", "Si", "Si", "Mo", "Mo", "Mo", "Mo", "Mo", "Mo", "Mo", "Mo", "Mo", "Mo", "Mo", "Mo", "Mo", "Mo", "Mo", "Mo", "Mo", "Mo"], "cartesian_positions_angstrom": [[-7.124, 2.251, -16.53], [-4.546, 0.513, -16.527], [-7.124, -0.394, -16.504], [-2.005, 1.342, -16.496], [-1.995, 4.027, -16.488], [-4.545, 3.161, -16.487], [-5.791, -1.192, -14.317], [-0.789, 3.071, -14.25], [-0.622, 0.44, -14.247], [-3.312, 2.231, -14.228], [-5.879, 1.436, -14.195], [-3.257, -0.394, -14.16], [-1.871, 1.083, -12.303], [-4.547, 0.742, -12.294], [-6.446, -2.088, -12.242], [-2.696, 3.542, -12.223], [-7.605, 1.219, -12.199], [-1.58, 0.912, -10.416], [-4.611, 0.87, -10.403], [-6.168, -1.804, -10.385], [-3.042, 3.55, -10.374], [-7.672, 0.903, -10.345], [-4.613, -0.906, -9.788], [-0.017, 1.778, -9.777], [-1.53, 4.464, -9.737], [-3.087, 1.778, -9.734], [-6.139, 1.764, -9.721], [-4.616, -0.897, -7.897], [-0.006, 1.774, -7.891], [-1.537, 4.45, -7.868], [-3.084, 1.776, -7.866], [-6.143, 1.772, -7.858], [-6.153, -0.009, -7.239], [-1.539, 2.665, -7.235], [-3.083, -0.002, -7.233], [-7.689, -2.662, -7.23], [-4.614, 2.666, -7.223], [-6.155, -0.004, -5.351], [-3.081, -0.001, -5.347], [-4.615, 2.667, -5.341], [0.0, 0.0, -5.346], [-1.538, 2.664, -5.348], [0.0, 1.776, -4.714], [-4.617, -0.888, -4.712], [-6.154, 1.774, -4.716], [-1.539, 4.441, -4.716], [-3.076, 1.776, -4.715], [0.0, 1.776, -2.831], [-4.615, -0.888, -2.831], [-6.153, 1.776, -2.831], [-1.538, 4.441, -2.831], [-3.077, 1.776, -2.831], [-1.538, 0.888, -2.204], [-6.153, -1.776, -2.204], [0.0, 3.553, -2.204], [-3.077, 3.553, -2.204], [-4.615, 0.888, -2.204], [-1.538, 0.888, -0.317], [-6.153, -1.776, -0.317], [0.0, 3.553, -0.317], [-3.077, 3.553, -0.317], [-4.615, 0.888, -0.317], [-6.153, 0.0, 0.314], [-3.077, 0.0, 0.314], [-4.615, 2.664, 0.314], [0.0, 0.0, 0.314], [-1.538, 2.664, 0.314], [-6.153, 0.0, 2.206], [-3.077, 0.0, 2.206], [-4.615, 2.664, 2.206], [0.0, 0.0, 2.206], [-1.538, 2.664, 2.206], [-1.538, 0.888, 2.831], [-6.153, -1.776, 2.831], [0.0, 3.553, 2.831], [-3.077, 3.553, 2.831], [-4.615, 0.888, 2.831], [-1.538, 0.885, 4.726], [-6.156, -1.774, 4.724], [-0.001, 3.55, 4.727], [-3.073, 3.554, 4.725], [-4.615, 0.893, 4.722], [-0.004, 1.774, 5.35], [-4.614, -0.885, 5.335], [-6.157, 1.779, 5.342], [-1.535, 4.439, 5.351], [-3.074, 1.777, 5.343], [-4.613, -0.882, 7.227], [-6.158, 1.781, 7.238], [-3.071, 1.779, 7.241], [-0.009, 1.775, 7.255], [-1.532, 4.442, 7.26], [-4.614, 2.67, 7.835], [-6.153, 0.001, 7.847], [-3.077, 0.002, 7.855], [-7.684, 2.666, 7.885], [-1.545, 2.666, 7.883], [-4.615, 2.673, 9.723], [-6.154, -0.002, 9.74], [-3.086, -0.008, 9.762], [-7.683, 2.665, 9.809], [-1.558, 2.663, 9.817], [-4.624, -0.896, 10.383], [-6.11, 1.757, 10.38], [-7.687, -0.853, 10.402], [-1.545, 4.45, 10.399], [-3.131, 1.752, 10.402], [-7.591, -2.518, 12.303], [-1.894, 2.684, 12.476], [-2.619, 0.024, 12.542], [-4.878, 1.647, 12.7], [-4.965, -1.1, 12.803], [-7.13, 0.331, 12.853], [-0.824, 1.661, 14.71], [-3.383, 3.486, 14.732], [-0.855, 4.363, 14.77], [-5.992, 2.595, 14.833], [-3.398, 0.832, 14.825], [-5.929, -0.076, 14.969], [-7.252, -1.878, 17.09], [-4.654, -0.987, 17.09], [-2.095, -0.098, 17.038], [-7.25, 0.794, 17.079], [-4.653, 1.704, 17.1], [-2.102, 2.574, 17.033], [-5.951, 2.573, 19.326], [-3.38, 3.462, 19.34], [-0.832, 4.337, 19.339], [-5.947, -0.088, 19.344], [-3.377, 0.806, 19.331], [-0.833, 1.667, 19.327]]}, "structure_relaxed_in_r2scan": {"lattice_angstrom": [[0.0, 5.329, 0.0], [-7.692, -2.664, 0.0], [-0.278, -1.56, 38.061]], "species": ["Mo", "Mo", "Mo", "Mo", "Mo", "Mo", "Mo", "Mo", "Mo", "Mo", "Mo", "Mo", "Si", "Si", "Si", "Si", "Si", "C", "C", "C", "C", "C", "Si", "Si", "Si", "Si", "Si", "C", "C", "C", "C", "C", "Si", "Si", "Si", "Si", "Si", "C", "C", "C", "C", "C", "Si", "Si", "Si", "Si", "Si", "C", "C", "C", "C", "C", "Si", "Si", "Si", "Si", "Si", "C", "C", "C", "C", "C", "Si", "Si", "Si", "Si", "Si", "C", "C", "C", "C", "C", "Si", "Si", "Si", "Si", "Si", "C", "C", "C", "C", "C", "Si", "Si", "Si", "Si", "Si", "C", "C", "C", "C", "C", "Si", "Si", "Si", "Si", "Si", "C", "C", "C", "C", "C", "Si", "Si", "Si", "Si", "Si", "Mo", "Mo", "Mo", "Mo", "Si", "Si", "Mo", "Mo", "Mo", "Mo", "Mo", "Mo", "Mo", "Mo", "Mo", "Mo", "Mo", "Mo", "Mo", "Mo", "Mo", "Mo", "Mo", "Mo"], "cartesian_positions_angstrom": [[-7.1, 2.289, -16.507], [-4.524, 0.543, -16.49], [-7.1, -0.366, -16.476], [-1.982, 1.38, -16.474], [-1.964, 4.063, -16.471], [-4.522, 3.199, -16.464], [-5.757, -1.145, -14.277], [-0.785, 3.093, -14.249], [-0.598, 0.476, -14.232], [-3.292, 2.236, -14.194], [-5.854, 1.477, -14.193], [-3.241, -0.383, -14.166], [-1.842, 1.101, -12.299], [-4.551, 0.7, -12.305], [-6.458, -2.078, -12.228], [-2.727, 3.576, -12.216], [-7.578, 1.197, -12.196], [-1.579, 0.922, -10.405], [-4.608, 0.871, -10.406], [-6.173, -1.803, -10.377], [-3.045, 3.555, -10.363], [-7.675, 0.906, -10.341], [-4.616, -0.9, -9.791], [-0.015, 1.781, -9.778], [-1.532, 4.47, -9.743], [-3.09, 1.781, -9.743], [-6.137, 1.764, -9.732], [-4.616, -0.897, -7.889], [-0.006, 1.778, -7.882], [-1.532, 4.456, -7.862], [-3.086, 1.779, -7.861], [-6.14, 1.771, -7.854], [-6.151, -0.007, -7.243], [-1.54, 2.669, -7.243], [-3.082, 0.0, -7.24], [-7.683, -2.659, -7.234], [-4.614, 2.667, -7.226], [-6.153, -0.002, -5.348], [-3.078, -0.0, -5.348], [-4.613, 2.668, -5.337], [0.001, 0.003, -5.343], [-1.539, 2.666, -5.35], [-0.0, 1.779, -4.718], [-4.615, -0.886, -4.716], [-6.153, 1.777, -4.718], [-1.538, 4.442, -4.719], [-3.075, 1.777, -4.718], [0.0, 1.776, -2.831], [-4.615, -0.888, -2.831], [-6.153, 1.776, -2.831], [-1.538, 4.441, -2.831], [-3.077, 1.776, -2.831], [-1.538, 0.888, -2.204], [-6.153, -1.776, -2.204], [0.0, 3.553, -2.204], [-3.077, 3.553, -2.204], [-4.615, 0.888, -2.204], [-1.538, 0.888, -0.317], [-6.153, -1.776, -0.317], [0.0, 3.553, -0.317], [-3.077, 3.553, -0.317], [-4.615, 0.888, -0.317], [-6.153, 0.0, 0.314], [-3.077, 0.0, 0.314], [-4.615, 2.664, 0.314], [0.0, 0.0, 0.314], [-1.538, 2.664, 0.314], [-6.153, 0.0, 2.206], [-3.077, 0.0, 2.206], [-4.615, 2.664, 2.206], [0.0, 0.0, 2.206], [-1.538, 2.664, 2.206], [-1.538, 0.888, 2.831], [-6.153, -1.776, 2.831], [0.0, 3.553, 2.831], [-3.077, 3.553, 2.831], [-4.615, 0.888, 2.831], [-1.545, 0.886, 4.718], [-6.165, -1.772, 4.718], [-0.009, 3.546, 4.72], [-3.077, 3.553, 4.719], [-4.622, 0.894, 4.714], [-0.012, 1.772, 5.361], [-4.62, -0.883, 5.335], [-6.164, 1.778, 5.344], [-1.539, 4.44, 5.357], [-3.079, 1.777, 5.346], [-4.62, -0.876, 7.211], [-6.163, 1.779, 7.228], [-3.079, 1.782, 7.23], [-0.018, 1.765, 7.259], [-1.538, 4.437, 7.256], [-4.62, 2.677, 7.838], [-6.164, -0.001, 7.86], [-3.083, 0.004, 7.857], [-7.689, 2.655, 7.903], [-1.554, 2.664, 7.894], [-4.61, 2.686, 9.692], [-6.159, -0.007, 9.74], [-3.09, -0.008, 9.739], [-7.669, 2.65, 9.832], [-1.556, 2.664, 9.811], [-4.624, -0.901, 10.394], [-6.076, 1.752, 10.42], [-7.693, -0.861, 10.409], [-1.552, 4.451, 10.438], [-3.154, 1.754, 10.415], [-7.567, -2.394, 12.421], [-1.945, 2.642, 12.503], [-2.773, -0.021, 12.494], [-4.919, 1.618, 12.679], [-5.111, -1.144, 12.791], [-7.206, 0.407, 12.868], [-0.988, 1.61, 14.716], [-3.528, 3.405, 14.726], [-0.976, 4.313, 14.782], [-6.119, 2.52, 14.843], [-3.524, 0.749, 14.821], [-6.079, -0.159, 14.97], [-7.392, -1.935, 17.088], [-4.792, -1.044, 17.085], [-2.247, -0.157, 17.035], [-7.392, 0.735, 17.078], [-4.808, 1.634, 17.101], [-2.244, 2.505, 17.046], [-6.093, 2.514, 19.321], [-3.525, 3.401, 19.327], [-0.969, 4.28, 19.334], [-6.095, -0.151, 19.348], [-3.528, 0.746, 19.324], [-0.976, 1.605, 19.321]]}}], "notes_on_the_results": {"notes": ["the search could add or remove atoms at the chemical potentials given, as if from a reservoir, and the interface energy includes what that gained; had the two crystals been their only source, with pure elements left over, the same cells would give 2.28 J/m², or less if those elements reacted in turn"]}, "run_times": ["structure search with the learned potential PET-MAD, 4 runs (69 to 181 atoms): 290 to 789 s each on 16 vCPUs (AMD EPYC, Intel Xeon).", "r²SCAN relaxation in our DFT code, 3 runs (69 to 181 atoms): 61 to 329 s each on 16 vCPUs (AMD EPYC).", "r²SCAN single point in our DFT code (181 atoms): 1,261 s on 16 vCPUs (AMD EPYC).", "r²SCAN single point in our DFT code, 2 runs (69 to 131 atoms): 43 to 152 s each on 16 vCPUs (AMD EPYC, Intel Xeon)."]}